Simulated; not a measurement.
{"material": "CuAu(101) on TeO₂(100) (paratellurite structure)", "family": "metal films on oxides and halides", "design": {"metal": "CuAu(101)", "substrate": "TeO2(100)"}, "interface": "CuAu(101) on TeO₂(100) (paratellurite structure)", "metal_structure": "L1₀", "model": "A clean film on a clean face, at 0 K. It is strained to a common cell with at least six of its atoms to a layer, and never to a smaller one or a multiple of that, even where the two lattices match, so it usually meets the face at many different sites. The work of adhesion is the work to part them, or twice the metal's surface energy if that is less. The contact angle follows from it by the Young–Dupré equation.", "method": "r²SCAN+rVV10 with PAW at 450 eV, in the DFT code. The learned potential PET-MAD searched for the face's reconstruction and the film's placing, and DFT relaxed the lowest that it found, with the ceramic's lower half held and the film's outer layers rigid. There is no dipole correction. Each material's crystal and surface energy, and an insulator's band edges, were calculated once beforehand, and aren't among this design's timed runs.", "check_against_measurements": {"summary": "The work of adhesion was compared with published wetting, mostly read at second hand (Harding 1970, Ogino 1973, Li 1992, Gladkikh 2015, and others). Nearly all is of liquid drops, whose works were divided by 0.78, the median ratio of the liquids' measured tensions to the calculated surface energies. On 46 pairs, changes were 0.73 J/m² off, against 0.84 for predicting none, but changes of substrate alone were no better than predicting none, and Fe, Co and Ni on silica came out about 1 J/m² too low. So the least change is supported only for a change of metal. A single contact angle, fitted to all pairs, does better, at 0.60. Pairs that reacted in the laboratory were left out, though some are allowed here, such as Ti on MgO. The angle was not scored, and the height and the barrier are unchecked. Three pairs that were found later, on Y₂O₃ and BaTiO₃, were missed by 0.4 to 0.6 J/m², and leave those figures nearly as they are. Only 16 of the listed crystals were compared, so the rest are unchecked, as are films of Sb, Bi and compounds.", "properties": {"work of adhesion": {"bar": "missed, with an error in a change of 0.73 J/m² where at most 0.45 was allowed, and 73% of signs right where 80% were needed", "least_change_taken_as_resolved": "0.8 J/m²"}}, "failed": {"a work of adhesion's change between two substrates": "an error in a change of 0.68 J/m², against a bar of 0.45 and 0.60 for predicting no change"}}, "known_limit": "The work to part is the strained film's, while the metal's surface energy is the unstrained one. The contact angle, the cap on the work of adhesion and any interface energy therefore mix the two, and may be biased where the strain changes the film's area by over 5%, as it does in this cell. The size of that bias wasn't calculated.", "warnings": ["The film is perfectly ordered, and none of its elements is let gather at a face. Its contact angle is only formal."], "work_of_adhesion_J_per_m2": 0.39, "work_to_part_J_per_m2": 0.39, "work_to_part_before_sides_relax_J_per_m2": 0.51, "work_to_part_by_PET_MAD_J_per_m2": 0.18, "given_back_as_sides_relax_J_per_m2": {"film": 0.06, "ceramic": 0.05}, "contact_angle_degrees": 136, "metal_surface_energy_J_per_m2": 1.41, "ceramic_surface_energy_mean_of_both_faces_J_per_m2": 0.66, "first_layer_above_highest_ceramic_atom_angstrom": 2.52, "first_layer_to_nearest_ceramic_atom": {"Au–Te": {"least_angstrom": 2.96, "mean_angstrom": 3.62, "film_atoms": 6, "film_atoms_near_the_least": 2, "near_means_within_angstrom": 0.35}, "Au–O": {"least_angstrom": 2.96, "mean_angstrom": 3.55, "film_atoms": 6, "film_atoms_near_the_least": 1, "near_means_within_angstrom": 0.35}, "Cu–Te": {"least_angstrom": 2.76, "mean_angstrom": 3.61, "film_atoms": 6, "film_atoms_near_the_least": 1, "near_means_within_angstrom": 0.35}, "Cu–O": {"least_angstrom": 2.13, "mean_angstrom": 3.43, "film_atoms": 6, "film_atoms_near_the_least": 1, "near_means_within_angstrom": 0.35}}, "in_the_top_angstrom_of_a_cell_of_the_bare_face": "1 Te and 3 O", "area_angstrom2": 73.1, "film_principal_strains": [0.0125, -0.0683], "angle_as_laid_between_film_shortest_in_plane_bond_and_face_shortest_repeat_degrees": 28.0, "k_mesh": [3, 3, 1], "electron_barrier_with_HSE06_edges_eV": 1.95, "ceramic_HSE06_gap_on_its_mesh_eV": 4.25, "barrier_range_over_the_middle_atoms_eV": 0.4, "barrier_definition": "The bulk's HSE06 conduction edge, lined up on the electrostatic potential at the slab's middle atoms, less the slab's r²SCAN+rVV10 Fermi level. The range is the span of those atoms' line-ups. That span is between single sites of a thin, relaxed slab, and isn't the mean's error. In 173 test designs the innermost atoms alone moved the mean by at most about 0.25 eV.", "bulk_HSE06_and_r2SCAN_edges_seconds_on_16_CPUs": 32, "crystals": ["TeO₂ is indexed in P41212, with a = 4.788 Å, c = 7.630 Å, as DFT relaxed it. It started from the Crystallography Open Database's entry 1530871, which PET-MAD relaxed first.", "CuAu is indexed in P4/mmm, with a = 2.845 Å, c = 3.533 Å, as DFT relaxed it. It started from the Crystallography Open Database's entry 9004223, which PET-MAD relaxed first."], "structure_relaxed_by_PET_MAD": {"cell_angstrom": [[4.788, 7.63, 0.0], [-4.788, 7.63, 0.0], [0.0, 0.0, 29.613]], "elements": ["Te", "Te", "O", "O", "O", "O", "O", "O", "O", "O", "Te", "Te", "Te", "Te", "O", "O", "O", "O", "O", "O", "O", "O", "Te", "Te", "Te", "Te", "O", "O", "O", "O", "O", "O", "O", "O", "Te", "Te", "Te", "Te", "O", "O", "O", "O", "O", "O", "O", "O", "Te", "Te", "Cu", "Cu", "Cu", "Cu", "Cu", "Cu", "Au", "Au", "Au", "Au", "Au", "Au", "Cu", "Cu", "Cu", "Cu", "Cu", "Cu", "Au", "Au", "Au", "Au", "Au", "Au", "Cu", "Cu", "Cu", "Cu", "Cu", "Cu", "Au", "Au", "Au", "Au", "Au", "Au", "Cu", "Cu", "Cu", "Cu", "Cu", "Cu", "Au", "Au", "Au", "Au", "Au", "Au"], "positions_angstrom": [[2.268, 5.615, 5.5], [-2.52, 5.615, 5.5], [0.797, 4.493, 5.656], [0.797, 12.123, 5.656], [-0.762, 9.897, 6.436], [-0.762, 2.267, 6.436], [1.636, 7.189, 6.24], [-3.152, 7.189, 6.24], [-1.504, 12.727, 7.035], [-1.504, 5.097, 7.035], [-0.168, 11.277, 7.432], [-0.168, 3.647, 7.432], [-4.69, 7.7, 7.74], [0.097, 7.7, 7.74], [-3.539, 9.084, 8.291], [1.249, 9.084, 8.291], [-1.657, 10.963, 8.88], [-1.657, 3.333, 8.88], [0.726, 6.246, 8.774], [0.726, 13.876, 8.774], [-1.153, 8.119, 9.389], [3.635, 8.119, 9.389], [-2.279, 9.538, 9.929], [2.509, 9.538, 9.929], [2.238, 5.723, 10.121], [-2.573, 5.702, 10.158], [1.134, 4.3, 10.717], [1.114, 11.883, 10.662], [-0.756, 10.053, 11.323], [-0.748, 2.411, 11.331], [1.613, 7.118, 11.22], [-3.264, 7.091, 11.266], [-1.152, 12.987, 11.769], [-1.309, 5.248, 11.836], [-0.128, 11.512, 12.368], [-0.135, 3.872, 12.373], [-4.635, 7.387, 12.762], [0.183, 7.492, 12.715], [-3.342, 8.892, 13.128], [1.619, 8.845, 13.062], [-1.759, 11.191, 13.684], [-1.521, 3.308, 13.977], [0.703, 6.127, 13.792], [0.763, 13.667, 13.811], [-0.752, 8.565, 14.443], [3.853, 8.194, 14.832], [-2.296, 9.622, 14.586], [2.423, 9.445, 14.728], [1.654, 9.045, 17.329], [4.108, 12.867, 17.316], [1.727, 14.117, 17.247], [-0.678, 10.338, 17.378], [-0.67, 15.395, 16.858], [1.729, 19.231, 17.363], [1.689, 11.6, 17.239], [4.09, 15.39, 17.243], [1.672, 16.644, 17.359], [-0.703, 12.855, 17.164], [-0.691, 17.958, 17.337], [-3.096, 14.113, 17.186], [2.728, 10.711, 19.599], [5.15, 14.529, 19.546], [2.769, 15.788, 19.597], [0.328, 11.994, 19.559], [0.356, 17.075, 19.634], [-2.041, 13.255, 19.535], [0.365, 9.437, 19.641], [2.724, 13.249, 19.612], [0.337, 14.54, 19.484], [2.744, 18.335, 19.644], [-2.018, 15.793, 19.539], [0.343, 19.619, 19.636], [1.384, 8.513, 21.897], [3.778, 12.328, 21.897], [1.384, 13.6, 21.897], [3.778, 17.415, 21.897], [-1.009, 14.872, 21.897], [1.384, 18.686, 21.897], [1.384, 11.056, 21.897], [3.778, 14.872, 21.897], [1.384, 16.143, 21.897], [-1.009, 12.328, 21.897], [-1.009, 17.415, 21.897], [1.384, 21.23, 21.897], [2.326, 10.014, 24.113], [4.72, 13.829, 24.113], [2.326, 15.101, 24.113], [-0.068, 11.286, 24.113], [-0.068, 16.372, 24.113], [2.326, 20.187, 24.113], [4.72, 16.372, 24.113], [2.326, 12.557, 24.113], [-0.068, 13.829, 24.113], [2.326, 17.644, 24.113], [-2.461, 15.101, 24.113], [-0.068, 18.916, 24.113]]}, "structure_relaxed_by_DFT": {"cell_angstrom": [[4.788, 7.63, 0.0], [-4.788, 7.63, 0.0], [0.0, 0.0, 29.613]], "elements": ["Te", "Te", "O", "O", "O", "O", "O", "O", "O", "O", "Te", "Te", "Te", "Te", "O", "O", "O", "O", "O", "O", "O", "O", "Te", "Te", "Te", "Te", "O", "O", "O", "O", "O", "O", "O", "O", "Te", "Te", "Te", "Te", "O", "O", "O", "O", "O", "O", "O", "O", "Te", "Te", "Cu", "Cu", "Cu", "Cu", "Cu", "Cu", "Au", "Au", "Au", "Au", "Au", "Au", "Cu", "Cu", "Cu", "Cu", "Cu", "Cu", "Au", "Au", "Au", "Au", "Au", "Au", "Cu", "Cu", "Cu", "Cu", "Cu", "Cu", "Au", "Au", "Au", "Au", "Au", "Au", "Cu", "Cu", "Cu", "Cu", "Cu", "Cu", "Au", "Au", "Au", "Au", "Au", "Au"], "positions_angstrom": [[2.268, 5.615, 5.5], [-2.52, 5.615, 5.5], [0.797, 4.493, 5.656], [0.797, 12.123, 5.656], [-0.762, 9.897, 6.436], [-0.762, 2.267, 6.436], [1.636, 7.189, 6.24], [-3.152, 7.189, 6.24], [-1.504, 12.727, 7.035], [-1.504, 5.097, 7.035], [-0.168, 11.277, 7.432], [-0.168, 3.647, 7.432], [-4.69, 7.7, 7.74], [0.097, 7.7, 7.74], [-3.539, 9.084, 8.291], [1.249, 9.084, 8.291], [-1.657, 10.963, 8.88], [-1.657, 3.333, 8.88], [0.726, 6.246, 8.774], [0.726, 13.876, 8.774], [-1.153, 8.119, 9.389], [3.635, 8.119, 9.389], [-2.279, 9.538, 9.929], [2.509, 9.538, 9.929], [2.244, 5.697, 10.103], [-2.57, 5.69, 10.14], [1.134, 4.291, 10.703], [1.109, 11.883, 10.641], [-0.738, 10.035, 11.298], [-0.733, 2.402, 11.299], [1.632, 7.099, 11.189], [-3.243, 7.073, 11.247], [-1.174, 12.945, 11.738], [-1.312, 5.215, 11.802], [-0.135, 11.494, 12.341], [-0.15, 3.852, 12.362], [-4.631, 7.387, 12.734], [0.188, 7.462, 12.649], [-3.346, 8.877, 13.096], [1.587, 8.825, 13.009], [-1.747, 11.13, 13.644], [-1.601, 3.285, 13.872], [0.704, 6.104, 13.717], [0.764, 13.684, 13.784], [-0.77, 8.523, 14.377], [3.864, 8.218, 14.714], [-2.293, 9.581, 14.549], [2.404, 9.419, 14.666], [1.686, 9.089, 17.313], [4.127, 12.892, 17.271], [1.729, 14.162, 17.199], [-0.664, 10.376, 17.369], [-0.644, 15.425, 16.784], [1.726, 19.274, 17.348], [1.703, 11.635, 17.255], [4.101, 15.423, 17.248], [1.69, 16.687, 17.345], [-0.692, 12.894, 17.177], [-0.696, 17.967, 17.325], [-3.079, 14.162, 17.169], [2.72, 10.706, 19.574], [5.159, 14.516, 19.525], [2.766, 15.782, 19.575], [0.327, 11.988, 19.542], [0.349, 17.069, 19.602], [-2.041, 13.249, 19.513], [0.359, 9.426, 19.606], [2.73, 13.248, 19.568], [0.343, 14.531, 19.474], [2.735, 18.328, 19.615], [-2.017, 15.789, 19.526], [0.338, 19.612, 19.597], [1.379, 8.512, 21.842], [3.772, 12.326, 21.842], [1.379, 13.598, 21.842], [3.772, 17.413, 21.842], [-1.015, 14.87, 21.842], [1.379, 18.685, 21.842], [1.379, 11.055, 21.842], [3.772, 14.87, 21.842], [1.379, 16.142, 21.842], [-1.015, 12.326, 21.842], [-1.015, 17.413, 21.842], [1.379, 21.228, 21.842], [2.32, 10.012, 24.058], [4.714, 13.828, 24.058], [2.32, 15.099, 24.058], [-0.073, 11.284, 24.058], [-0.073, 16.371, 24.058], [2.32, 20.186, 24.058], [4.714, 16.371, 24.058], [2.32, 12.556, 24.058], [-0.073, 13.828, 24.058], [2.32, 17.642, 24.058], [-2.467, 15.099, 24.058], [-0.073, 18.914, 24.058]]}, "run_times": ["search of a film's placings with PET-MAD (96 atoms): 104 s on 16 vCPUs (AMD EPYC).", "r²SCAN+rVV10 relaxation of a slab, 5 runs (48 to 96 atoms): 58 to 296 s each on 16 vCPUs (AMD EPYC).", "r²SCAN+rVV10 levels of a slab (96 atoms): 84 s on 16 vCPUs (AMD EPYC)."]}